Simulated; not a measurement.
{"formula": "NbCo5Ga4", "space_group": "P4/mmm", "property": "altermagnetism and spin splitting", "method": {"name": "r²SCAN", "program": "dft", "known_error": "Its classing of a given order agreed with a second analysis for all 137 antiferromagnets in our tests, so it is as sure as the calculated order and structure."}, "notes": ["The remaining notes are on the crystal's structure and ground state.", "r²SCAN puts the magnetic metals Cr, Fe and Co too low in energy beside many of their compounds, so one that has been made can seem unstable, most of all where that element is among its competing phases.", "r²SCAN can give a metal moments that are too large, or that the real one lacks, and can choose the wrong order."], "caution": "The crystal's structure or ground state is in some doubt; see the notes after the results.", "structure": {"cell": {"a": 2.883, "c": 14.81}, "sites": [["Nb", "1a", 0, 0, 0], ["Co", "1d", 0.5, 0.5, 0.5], ["Co", "2h", 0.5, 0.5, 0.1157], ["Co", "2h", 0.5, 0.5, 0.3104], ["Ga", "2g", 0, 0, 0.2116], ["Ga", "2g", 0, 0, 0.4041]], "relaxed_in": "r²SCAN", "starting_structure": "a calculated one from the Alexandria database"}, "values": {"is_altermagnet": false, "largest_spin_moment_within_a_sphere_μB": 1.36}, "ground_state": {"method": "r²SCAN", "program": "dft", "energy_above_hull_meV_per_atom": 67, "magnetic_order": "antiferromagnetic"}, "notes_on_the_results": {"notes": ["In the calculated order, spins are opposed in all of the Co1–Co3 pairs at 2.81 Å and in half of the Co1–Co1 pairs at 2.88 Å. An element's sites are numbered as they come in the structure. The real crystal's pattern can be another.", "It isn't an altermagnet, since a translation takes one spin's atoms to the other's, which makes the two spins' bands the same at every k-point. None of the orders that were searched is one.", "The remaining notes are on the crystal's structure and ground state.", "In its magnetic order, a distortion strains the crystal by up to 2.5%, which is averaged out in the structure that is given."]}}